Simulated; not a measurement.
{"formula": "Ag2InGaTe2Se2", "space_group": "C2", "property": "surface energy and band edges", "of": {"face": "(1 1 0)", "terminations": ["Se, with In at 0.55 Å beneath it as cut", "Ag, with Te at 0.74 Å beneath it as cut"]}, "method": {"name": "r²SCAN+rVV10 on a slab, with HSE06 for the band edges that are marked so", "program": "dft", "known_error": "In our tests on ten faces, ionisation energies were on average 0.4 eV off in HSE06 and 0.8 in r²SCAN, and up to 1.1 and 1.7 too low (MgO), and seven faces' affinities 0.3 and 0.4 eV off on average, and up to 0.9 and 1.2; the surface energy is untested."}, "notes": ["The cut breaks 4.8 Ag–Se (2.64 to 2.69 Å), 2.4 Ag–Te (2.76 Å) and 2.4 In–Te (2.78 Å) bonds per nm², for the two new faces together.", "The slab's two sides differ, so its energy and stress are their means, and any pair of numbers is in the order of the terminations.", "The slab is bare and stoichiometric. A learned potential (PET-OMat) chose its cut and starting positions, from which r²SCAN+rVV10 relaxed it, with its middle held. A reconstruction may have been missed.", "The remaining notes are on the crystal's structure and ground state.", "r²SCAN+rVV10 puts Cu's and Ag's filled d levels too high, so such a compound's gap is typically 0.6 to 1.1 eV too narrow, and can close.", "With spin–orbit coupling a gap in r²SCAN+rVV10 is usually too narrow, so it needn't be nearer the real one than the gap without."], "caution": "Some of these results are doubtful; see the notes after them.", "values": {"mean_surface_energy_J_per_m2": 0.41, "ionisation_energy_eV": [5.5, 5.3], "electron_affinity_eV": [4.86, 4.65], "ionisation_energy_hse06_eV": [5.8, 5.59], "electron_affinity_hse06_eV": [4.65, 4.44], "mean_tensile_surface_stress_averaged_over_directions_N_per_m": 0.2, "outer_atoms_move_out_from_slab_middle_A": [{"Se": -0.18}, {"Ag": -1.03}]}, "structure": {"cell": {"a": 8.83, "b": 11.851, "c": 6.151, "beta": 134.28}, "sites": [["Ag", "2a", 0, 0, 0], ["Ag", "2b", 0, 0.7795, 0.5], ["In", "2a", 0, 0.5123, 0], ["Ga", "2b", 0, 0.2735, 0.5], ["Te", "4c", 0.2356, 0.1477, 0.4864], ["Se", "4c", 0.225, 0.3864, 0.9617]], "relaxed_in": "r²SCAN+rVV10", "starting_structure": "a calculated one from the Materials Project", "slab": {"atoms": 32, "thickness_A": 22.3, "surface_cell": {"a": 6.15, "b": 7.38, "gamma": 114.6}}}, "ground_state": {"method": "r²SCAN+rVV10", "program": "dft", "energy_above_hull_meV_per_atom": 24, "magnetic_order": "none"}, "notes_on_the_results": {"notes": ["Relaxing moves Ag atoms by up to 1.4 Å, so the values are of a face that has rearranged, and may no longer end as it was cut.", "The values leave out spin–orbit coupling, which takes the crystal's gap from 0.65 to 0.51 eV, and can move both band edges.", "Another cut of this face gives 0.39 J/m², as the mean of its two sides."]}, "run_times": {"this_property": ["The learned potential PET-OMat, first guess at the structure, which DFT may not use (8 atoms): 6 s on 4 vCPUs (Intel Xeon).", "The learned potential PET-OMat, screening and relaxations of candidate slabs, 3 runs (at most 128 atoms): from 30 s (1 face) to 5.4 min (14 faces) on 16 vCPUs (AMD EPYC), summing to 7.0 min.", "r²SCAN+rVV10 single point, 12 runs: from 20 s (8 atoms, 128 k-points) to 5.8 min (32 atoms, 20 k-points, cell with vacuum) on 4 vCPUs, summing to 24 min.", "r²SCAN+rVV10 single point, 2 runs (32 atoms, 20 k-points, cell with vacuum): 43 to 49 s each on 16 vCPUs (AMD EPYC).", "r²SCAN+rVV10 relaxation in a fixed cell, 2 runs (24 atoms, cell with vacuum, 7 steps): 86 s (9 k-points) and 1.8 min (12 k-points) on 4 vCPUs.", "r²SCAN+rVV10 relaxation in a fixed cell, 2 runs (12 k-points, cell with vacuum): 5 s (24 atoms, 6 steps) and 6 s (32 atoms, 7 steps) on one H100 GPU.", "r²SCAN+rVV10 relaxation in a fixed cell, 2 runs (24 atoms, 12 k-points, cell with vacuum, 6 steps): 54 to 64 s each on 16 vCPUs.", "r²SCAN+rVV10 single point with band energies (32 atoms, 20 k-points, bands at 20 k-points, cell with vacuum): 55 s on 16 vCPUs (AMD EPYC).", "r²SCAN+rVV10 single point with band energies (8 atoms, 75 k-points, bands at 1 k-point): 7 s on 4 vCPUs (AMD EPYC 9R45).", "HSE06 single point with band energies (8 atoms, 75 k-points, bands at 3 k-points): 24 s on 16 vCPUs (AMD EPYC).", "r²SCAN+rVV10 single point, 9 runs (cell with vacuum): from 14 s (24 atoms, 9 k-points) to 89 s (40 atoms, 16 k-points) on 16 vCPUs, summing to 5.2 min.", "HSE06 single point, 5 runs (24 atoms, 9 k-points, cell with vacuum): 48 s to 3.5 min each on 16 vCPUs, summing to 8.8 min.", "r²SCAN+rVV10 relaxation in a fixed cell, 4 runs (cell with vacuum): from 36 s (32 atoms, 12 k-points, 5 steps) to 93 s (32 atoms, 12 k-points, 6 steps) on 16 vCPUs, summing to 4.5 min.", "r²SCAN+rVV10 single point with band energies, 4 runs (bands at 20 k-points, cell with vacuum): from 75 s (32 atoms, 20 k-points) to 2.4 min (40 atoms, 16 k-points) on 16 vCPUs, summing to 7.5 min.", "Together these used 12 vCPU-hours and 11 s of an H100.", "These runs were for 5 cuts of its faces together."]}}